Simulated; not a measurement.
{"formula": "In2Ga5Al", "space_group": "P-1", "property": "plasma frequency and Fermi velocity", "method": {"name": "r²SCAN", "program": "The DFT code and BoltzTraP2 26.3.1", "known_error": "In our tests on 28 metals, its plasma frequencies missed the measured ones by 13% in the median and were mostly too high, most of all in the magnets Fe and FeSn, at 1.7 and 2.6 times the measured."}, "notes": ["BoltzTraP2 interpolated the bands from 14492 irreducible k-points. The sums over the Fermi surface are at 300 K, without spin–orbit coupling. The plasma frequency is Drude's, unscreened. All electrons are taken to have one mean free path λ, which isn't calculated. Correlations that make electrons heavier are left out."], "values": {"plasma_frequency_eV": 8.25, "rms_fermi_velocity_1e5_m_per_s": 12.7, "resistivity_times_mean_free_path_1e-16_ohm_m2": 9.65, "lowest_plasma_frequency_eV": 7.56, "highest_plasma_frequency_eV": 9.19, "resistivity_times_mean_free_path_along_best_axis_1e-16_ohm_m2": 8.09, "resistivity_times_mean_free_path_along_worst_axis_1e-16_ohm_m2": 11.2}, "structure": {"cell": {"a": 4.397, "b": 6.038, "c": 6.588, "alpha": 81.88, "beta": 76.18, "gamma": 76.08}, "sites": [["In", "2i", 0.2531, 0.4889, 0.7498], ["Ga", "1a", 0, 0, 0], ["Ga", "2i", 0.1148, 0.7936, 0.377], ["Ga", "2i", 0.3752, 0.214, 0.1328], ["Al", "1f", 0.5, 0, 0.5]], "relaxed_in": "r²SCAN", "starting_structure": "a calculated one from the Alexandria database"}, "ground_state": {"method": "r²SCAN", "program": "dft", "energy_above_hull_meV_per_atom": 96, "magnetic_order": "none"}, "notes_on_the_results": {"notes": ["The plasma frequency is 9.19 eV along [10−1], 7.92 at 15° from [110] and 7.56 at 23° from [1−10], with a root mean square of 8.25. On their own k-mesh, these sums have 0.33 states per eV and atom at the Fermi level.", "The resistivity times λ is 8.09 × 10⁻¹⁶ Ω m² at 3° from [10−1], 10.3 at 14° from [111] and 11.2 at 16° from [1−10], with a harmonic mean of 9.65."]}, "run_times": {"this_property": ["r²SCAN single point with band energies, 15 runs (8 atoms, 315 k-points): from 7 s (bands at 320 k-points) to 43 s (bands at 2,416 k-points) on 16 vCPUs (AMD EPYC), summing to 6.4 min.", "BoltzTraP2, band interpolation and Boltzmann transport, 3 runs (8 atoms): from 16 s (5 bands, 244 irreducible k-points) to 21 s (6 bands, 1,765 irreducible k-points) on 4 vCPUs (Intel Xeon), summing to 53 s.", "BoltzTraP2, band interpolation and Boltzmann transport, 2 runs (8 atoms, 6 bands): 61 s (5,102 irreducible k-points) and 12 min (14,492 irreducible k-points) on 32 vCPUs.", "Together these used 8.8 vCPU-hours."]}}